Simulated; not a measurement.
{"formula": "YPu3O8", "space_group": "R-3m", "property": "relaxed structure and formation energy", "method": {"name": "r²SCAN+U (U = 1 eV on Pu)", "program": "dft", "known_error": "On 18 oxides and halides of Np and Pu in our tests, each left out of the fit of its elements' energies, it missed measured formation enthalpies by 0.04 eV per atom on average, but, partly against estimated enthalpies, it put some halides 0.05 to 0.27 too low."}, "notes": ["A learned potential took the relaxation's first steps, and DFT finished it. No distortion of lower symmetry was looked for, except any that an order of spins or orbitals brings, so the crystal may be unstable against one.", "The values with spin–orbit coupling rest on a further run, with no atom moved and the spins started along c. All the others leave it out.", "The hull is built from a list of measured and predicted phases of these elements, in the same method. Most of those were relaxed by a learned potential and then loosely by DFT, which in a few left the potential's cell as it was.", "The energies of the metals with a U, and of O₂, F₂ and Cl₂, each have a shift that is fitted to measured formation enthalpies.", "The density takes Pu's mass number as 244.", "The states at the Fermi level are averaged over about 0.1 eV.", "A label such as Pu1 counts that element's sites, in the structure's order.", "The formation energy is relative to hcp Y (ferromagnetic in r²SCAN, unlike the real metal; the moments lower that metal by about 40 meV per Y atom), Pu's fitted energy and O₂'s fitted energy.", "Our list of phases has no other structure of this formula, so none was compared.", "The moments on plutonium are the spins alone, without the orbital moment, which opposes the spin and is usually as large or larger. The real moments on plutonium, and their order, may be quite different, or they may vanish.", "Plutonium has no stable isotope, so this crystal is radioactive.", "The formation energy isn't corrected for spin–orbit coupling.", "r²SCAN+U can choose the wrong magnetic order, or give one to a crystal that really has none."], "caution": "Some of these results are doubtful; see the notes after them.", "values": {"formation_energy_eV_per_atom": -3.543, "energy_above_hull_meV_per_atom": 29, "band_gap_eV": 0.0, "states_at_fermi_level_per_eV_per_atom": 0.28, "unenhanced_sommerfeld_coefficient_mJ_per_K2_per_mol_of_atoms": 0.67, "density_g_per_cm3": 10.16, "volume_Å3_per_atom": 12.93, "magnetic_order": "ferromagnetic", "kind_of_order_is_decided_in_this_method": false, "net_moment_μB_per_formula_unit": 11.0, "band_gap_with_spin_orbit_eV": 0.0, "states_at_fermi_level_with_spin_orbit_per_eV_per_atom": 0.28, "dimensions_of_bonding": 3, "is_polar": false, "nearest_neighbours_Å": {"Pu–O": 2.16, "Y–O": 2.37}, "neighbours": {"Y": "8 O (6 at 2.37 and 2 at 2.39 Å) [YO₈ cube]", "Pu1": "8 O (2 at 2.31 and 6 at 2.34 Å) [PuO₈ cube]", "Pu2": "8 O at 2.16 to 2.35 Å [PuO₈ cube]", "O1": "3 Pu at 2.29 Å and 1 Y at 2.39 Å", "O2 and O4": "4 Pu at 2.31 to 2.35 Å", "O3": "1 Pu at 2.16 Å and 3 Y at 2.37 Å"}, "shortest_distances_of_other_pairs_Å": {"Y–Pu": 3.74, "Pu–Pu": 3.81, "Y–Y": 3.83}, "lowest_mixture_of_other_formulas": [{"formula": "PuO2", "space_group": "Fm-3m", "share_of_atoms": 0.5, "formation_energy_eV_per_atom": -3.613, "structure_is_from": "the Materials Project"}, {"formula": "YPuO4", "space_group": "R-3m", "share_of_atoms": 0.5, "formation_energy_eV_per_atom": -3.532, "structure_is_from": "OQMD"}], "energy_above_that_mixture_meV_per_atom": 29}, "structure": {"cell": {"a": 3.826, "c": 36.723}, "sites": [["Y", "3a", 0, 0, 0], ["Pu", "3b", 0, 0, 0.5], ["Pu", "6c", 0, 0, 0.2512], ["O", "6c", 0, 0, 0.0652], ["O", "6c", 0, 0, 0.1878], ["O", "6c", 0, 0, 0.31], ["O", "6c", 0, 0, 0.4371]], "relaxed_in": "r²SCAN+U (U = 1 eV on Pu)", "before_relaxation": {"source": "a calculated one, made by putting other elements into a structure from the Materials Project or the Crystallography Open Database and relaxing it with the learned potential PET-OMat", "space_group": "R-3m", "cell": {"a": 3.82, "c": 36.608}, "sites": [["Y", "3a", 0, 0, 0], ["Pu", "3b", 0, 0, 0.5], ["Pu", "6c", 0, 0, 0.2506], ["O", "6c", 0, 0, 0.0656], ["O", "6c", 0, 0, 0.1875], ["O", "6c", 0, 0, 0.3096], ["O", "6c", 0, 0, 0.4379]]}}, "notes_on_the_results": {"notes": ["Through its 8 O, Y shares edges with 6 Y and 6 Pu. Through its 8 O, Pu1 shares edges with 12 Pu. Through its 8 O, Pu2 shares edges with 3 Y and 9 Pu.", "The magnetic order is undecided, since the lowest states are too close to rank with confidence.", "An order of the f orbitals strains the crystal by up to 0.8% and shifts atoms by up to 0.02 Å, which is averaged out in the structure that is given. Before that averaging, Pu1 has 8 O at 2.31 to 2.37 Å; Pu2 has 8 O at 2.16 to 2.36 Å.", "Occupations of the f shells' natural orbitals, out of 1 for each spin, with U = 1 eV on Pu: Pu1, majority 0.99 × 2, 0.98, 0.97, 0.20, 0.12, 0.10 and minority 0.15, 0.07, 0.06, 0.05, 0.04 × 3; Pu2, majority 0.99, 0.98 × 2, 0.76, 0.22, 0.17, 0.14 and minority 0.17, 0.09, 0.08, 0.07, 0.05, 0.04 × 2. These 5f orbitals are found without spin–orbit coupling, which would mix them, so the real states are combinations of them.", "The electrons with a U may settle in several states, and this is the lowest that a search found in this cell. The orbitals with a U have less symmetry than the starting structure, and the atoms were free to follow.", "The crystal comes out as a metal with its U, which suits insulators: a U favours moments, and an order of charges or orbitals that would open a gap can be missed."]}, "run_times": {"relaxation_and_ground_state": ["r²SCAN+U single point, 10 runs (12 atoms, spin-polarised): from 31 s to 24 min (both of those: 100 k-points) on 4 vCPUs, summing to 55 min.", "r²SCAN+U single point, 22 runs (spin-polarised, light settings): from 33 s (12 atoms, 216 k-points) to 4.4 min (24 atoms, 108 k-points) on 16 vCPUs, summing to 39 min.", "r²SCAN+U search for the lowest filling of the orbitals, 3 runs (12 atoms, 16 k-points, spin-polarised, light settings): 34 s to 2.6 min each on 4 vCPUs, summing to 4.0 min.", "r²SCAN+U relaxation, 5 runs (spin-polarised): from 5.2 min (12 atoms, 280 k-points, 10 steps) to 19 min (24 atoms, 286 k-points, 7 steps) on 16 vCPUs, summing to 44 min.", "r²SCAN+U single point with band energies, 3 runs (12 atoms, 572 k-points, spin-polarised): from 1.9 min (bands at 105 k-points) to 2.7 min (bands at 382 k-points) on 16 vCPUs (AMD EPYC), summing to 6.9 min.", "r²SCAN+U single point with density of states (12 atoms, 128 k-points, 1,024-point k-mesh for the density of states, spin-polarised): 39 s on 16 vCPUs (AMD EPYC).", "r²SCAN+U+SOC single point with density of states (12 atoms, 128 k-points, 1,024-point k-mesh for the density of states): 5.2 min on 16 vCPUs (AMD EPYC).", "Together these used 29 vCPU-hours."]}}